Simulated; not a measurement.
{"formula": "Ba5Nb4O15", "space_group": "P-3m1", "property": "a U for most anions' p and metals' d shells, and the gap", "method": {"name": "ACBN0, starting from the crystal as relaxed in r²SCAN", "program": "Octopus 16.4; Quantum ESPRESSO 7.5", "run_in": "PBEsol+U by ACBN0", "as_run": ["Octopus calculated a U, less its J, for each shell below, from its own orbitals and occupations by ACBN0, self-consistently in PBEsol, without spin or spin–orbit coupling and with no atom moved."], "by_quantity": ["band gap: PBEsol with ACBN0's U's"], "in_general": "ACBN0 gives most anions' p shells and most metals' filled or filling d shells a U, from their Hartree–Fock energy, self-consistently in PBEsol without spin–orbit coupling. Its orbitals aren't orthogonalised, which can change gaps by 1 eV. A magnet starts from its ground state's order, and its orbitals' states aren't searched. On 67 crystals, four magnetic, our tests missed measured gaps by 0.5 eV on average, and by up to 2.4. Octopus calculates the U's and the bands, and Quantum ESPRESSO checks the gap with the same U's. Our own scripts read the gaps from them."}, "notes": ["Octopus calculated a U, less its J, for each shell below, from its own orbitals and occupations by ACBN0, self-consistently in PBEsol, without spin or spin–orbit coupling and with no atom moved.", "The band edges were sought on the k-mesh, and at the ground state's own edges and nearest valleys."], "structure": {"cell": {"a": 5.811, "c": 11.821}, "sites": [["Ba", "1a", 0, 0, 0], ["Ba", "2d", "1/3", "2/3", 0.2083], ["Ba", "2d", "1/3", "2/3", 0.5708], ["Nb", "2c", 0, 0, 0.317], ["Nb", "2d", "1/3", "2/3", 0.8948], ["O", "3e", 0.5, 0, 0], ["O", "6i", 0.1634, 0.8366, 0.3871], ["O", "6i", 0.1696, 0.8304, 0.8082]], "relaxed_in": "r²SCAN", "starting_structure": "a measured one from the Crystallography Open Database"}, "values": {"band_gap_by_ACBN0_in_eV": 3.63, "mean_U_of_the_most_electronegative_anion's_p_shell_by_ACBN0_in_eV": 7.0}, "notes_on_the_results": {"notes": ["Hubbard U: Nb1 4d 0.37, Nb2 4d 0.66, O1 2p 7.20, O2 2p 6.90 and O3 2p 7.06 eV. No other shell gets one. A state counts towards a U by its share on that shell, so the U is smaller, often by half, where the shell's band mixes with another.", "Band gap: those U's give 3.63 eV (Quantum ESPRESSO, which checks it, gives 3.64 eV). It is indirect, and the least direct one is 3.66 eV. In plain PBEsol, on the same structure, the gap is 2.76 eV."]}, "run_times": {"this_calculation": ["Octopus, PBEsol ACBN0 self-consistent DFT+U ground state with a second run without U (24 atoms, 32 k-points, 34×34×70 real-space grid): 53 min on 16 vCPUs (AMD EPYC)."]}}